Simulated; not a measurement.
{"formula": "Sr2Au3", "space_group": "Immm", "property": "orbital make-up of the electronic states", "method": {"name": "r²SCAN, with Löwdin's projections of the states", "program": "our DFT code", "known_error": "In our tests on 61 crystals, our DFT code and VASP agreed within 0.05 eV on a centre and 1 point on a share nine times in ten, but another choice of orbitals often changes a share by 10 to 60% of itself, and typically moves a centre by 0.1 eV, or by 0.3 for an early metal's d and 0.7 for a metal's p."}, "notes": ["Our DFT code projects the states on free atoms' orbitals, made orthogonal by Löwdin's method, and our own script averages over energy, so counts and shares are approximate.", "A shell's centre is the mean energy of the middle 80% of its filled states, over all its element's atoms, and its marks are the means around their 10% and 90% points. Its count includes its share of the bonds, so a formally empty shell has one too.", "Energies are from the Fermi level, and states are counted down to −12 eV. A shell may have gaps between its marks, so its centre is a mean and needn't be a level. Weight in a distant band can pull a mark far out, and the centre too.", "Densities of states are of both spins, and are converged to about 5%, except beside narrow peaks and in dips. Those at the Fermi level are averaged over about 0.1 eV, so beside a steep edge they take in its tail.", "The empty d shell of Sr is projected on for the shares, and not for the counts.", "The d shell of Sr is wide enough to take in part of the neighbours' states, so its weight at the Fermi level can be too high.", "These states are calculated without spin–orbit coupling, which would split Au 5d."], "caution": "Some of these results are doubtful; see the notes after them.", "structure": {"cell": {"a": 4.393, "b": 6.801, "c": 8.749}, "sites": [["Sr", "4i", 0, 0, 0.2832], ["Au", "2b", 0, 0.5, 0.5], ["Au", "4g", 0, 0.2899, 0]], "relaxed_in": "r²SCAN", "starting_structure": "a calculated one from the Open Quantum Materials Database"}, "values": {"filled_shells": {"Au 5d": {"electrons_per_atom": 9.8, "centre_eV": -4.5, "lower_mark_eV": -5.4, "upper_mark_eV": -3.4}}, "states_at_the_fermi_level_per_eV_per_atom": 0.41, "mean_states_per_eV_per_atom_in_ranges_from_the_fermi_level": {"−1.5 to 0 eV": 0.33, "−0.3 to 0 eV": 0.42, "0 to 0.3 eV": 0.32, "0 to 1.5 eV": 0.52}, "shares_at_the_fermi_level_percent": {"Sr 4d": 50, "Au 5d": 7, "the rest": 43}, "states_at_the_fermi_level_per_eV_per_atom_of_its_element": {"Sr 4d": 0.51, "Au 5d": 0.048}}, "ground_state": {"method": "r²SCAN", "program": "our DFT code", "energy_above_hull_meV_per_atom": 35, "magnetic_order": "none"}, "notes_on_the_results": {"notes": ["Within 1.5 eV of the Fermi level the density of states, per eV and atom and averaged over about 0.1 eV, is highest (0.76) at +1.40 eV. Within 1.5 eV of the Fermi level it is lowest (0.25) at the lower end of that range.", "The rest of the states lies in shells that aren't named, such as most elements' outer s, or in no orbital, as between the atoms. At the Fermi level it is so large that the named shells are a poor description. Most metals' empty p shells aren't projected on, so their neighbours' counts and shares take in part of that weight.", "The remaining notes are on the crystal's structure and ground state.", "Another structure of this formula, one from Alexandria in space group Cmcm, lies 24 meV per atom below the crystal."]}, "run_times": {"this_property": ["Our DFT code, r²SCAN single point with density of states, 2 runs (5 atoms, 10×10×10 k-mesh, 18×18×18 k-mesh for the density of states): 17 to 35 s each on 16 vCPUs.", "Of these, the runs added for the analysis of the shells (methods run: r²SCAN) used 9.3 vCPU-minutes.", "Of these, the runs added for the analysis of the Fermi level (methods run: r²SCAN) used 4.5 vCPU-minutes.", "A calculation may also rest on runs that weren't added for it."]}}